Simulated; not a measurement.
{"formula": "BaAl(BO3)F2", "space_group": "P-62c", "property": "electric field gradients and quadrupole couplings", "method": {"name": "r²SCAN", "program": "dft", "known_error": "In our tests on 74 crystals, 83 quadrupole couplings of various elements lay typically 10% from the measured ones, and within 25% four times in five, though small ones can be far off."}, "notes": ["The gradients are for atoms at rest. Vzz is the tensor's principal value of largest size. A coupling is the size of eQVzz/h, for the isotope's tabulated quadrupole moment Q (Stone, IAEA, INDC(NDS)-0833, 2021).", "The remaining notes are on the crystal's structure and ground state.", "The gap in r²SCAN is typically 20 to 30% too narrow, by our tests."], "values": {"sites": {"Ba": {"Vzz_1e21_V_per_m2": -2.56, "asymmetry": 0.0, "isotope": "137Ba", "quadrupole_coupling_size_MHz": 14.6, "highest_NQR_line_MHz": 7.31}, "Al": {"Vzz_1e21_V_per_m2": 1.54, "asymmetry": 0.0, "Vzz_axis": "along c (towards a neighbouring F)", "isotope": "27Al", "quadrupole_coupling_size_MHz": 5.45, "highest_NQR_line_MHz": 1.63}, "B": {"Vzz_1e21_V_per_m2": 2.56, "asymmetry": 0.0, "isotope": "11B", "quadrupole_coupling_size_MHz": 2.51, "highest_NQR_line_MHz": 1.26}, "O": {"Vzz_1e21_V_per_m2": 6.52, "asymmetry": 0.29, "isotope": "17O", "quadrupole_coupling_size_MHz": 4.03, "highest_NQR_line_MHz": 1.19}, "F": {"Vzz_1e21_V_per_m2": 4.66, "asymmetry": 0.0}}}, "structure": {"cell": {"a": 4.887, "c": 9.372}, "sites": [["Ba", "2a", 0, 0, 0], ["Al", "2c", "1/3", "2/3", 0.25], ["B", "2d", "2/3", "1/3", 0.25], ["O", "6h", 0.3828, 0.0556, 0.25], ["F", "4f", "1/3", "2/3", 0.0538]], "relaxed_in": "r²SCAN", "starting_structure": "a calculated one from the Materials Project"}, "ground_state": {"method": "r²SCAN", "program": "dft", "energy_above_hull_meV_per_atom": 0, "magnetic_order": "none"}, "notes_on_the_results": {"notes": ["By Löwdin's projections, Al's p orbital along the axis of Vzz holds 0.38 electrons, and the two across it 0.39 each on average. These counts move charge from anions to cations, so they compare only between sites with like neighbours, and to about 0.03 electron. In our tests an imbalance of under 0.2 electron followed the gradient poorly."]}, "run_times": {"this_property": ["r²SCAN single point with electric field gradients (16 atoms, 256 k-points): 11 s on 4 vCPUs (AMD EPYC).", "r²SCAN single point (16 atoms, 256 k-points): 18 s on 4 vCPUs (AMD EPYC).", "Together these used 1.9 vCPU-minutes."]}}